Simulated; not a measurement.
{"formula": "Sc4Mg3Zn", "space_group": "P4/mmm", "property": "altermagnetism and spin splitting", "method": {"name": "r²SCAN", "program": "dft", "known_error": "Its classing of a given order agreed with a second analysis for all 137 antiferromagnets in our tests, so it is as sure as the calculated order and structure."}, "caution": "The crystal's structure or ground state is in some doubt; see the notes after the results.", "values": {"is_altermagnet": false, "largest_spin_moment_within_a_sphere_μB": 0.23}, "structure": {"cell": {"a": 3.468, "c": 14.659}, "sites": [["Sc", "2g", 0, 0, 0.1306], ["Sc", "2g", 0, 0, 0.3925], ["Mg", "1c", 0.5, 0.5, 0], ["Mg", "2h", 0.5, 0.5, 0.2597], ["Zn", "1d", 0.5, 0.5, 0.5]], "relaxed_in": "r²SCAN", "starting_structure": "a calculated one from the Alexandria database"}, "ground_state": {"method": "r²SCAN", "program": "dft", "energy_above_hull_meV_per_atom": 10, "magnetic_order": "antiferromagnetic", "kind_of_order_is_decided_in_this_method": false}, "notes_on_the_results": {"notes": ["In the calculated order, spins are parallel out to 3.47 Å, and opposed in all of the Sc1–Sc1 pairs at 3.83 Å and in none at 4.90 Å. An element's sites are numbered as they come in the structure. The real crystal's pattern can be another.", "It isn't an altermagnet, since a translation takes one spin's atoms to the other's, which makes the two spins' bands the same at every k-point. None of the orders that were searched is one.", "The remaining notes are on the crystal's structure and ground state.", "The magnetic order is undecided, since the lowest states are too close to rank with confidence. DFT often gives a metal weak moments that the real one lacks, so this one's may not be real."]}}